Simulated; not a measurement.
{"formula": "RbAuSeS2", "space_group": "C2/c", "property": "effective masses", "method": {"name": "r²SCAN+rVV10 without spin–orbit coupling or phonons, as the bare bands' conductivity masses, averaged over each edge's carriers at 300 K", "program": "The DFT code and BoltzTraP2 26.3.1", "known_error": "In our tests against HSE06 with spin–orbit coupling, r²SCAN's mean masses were 8% off for the electrons of 12 semiconductors and 13% off for the holes of nine, which were mostly too light."}, "notes": ["A carrier's mass is the harmonic mean over directions.", "The distance to the next band is the least at one k-point, among the states within 0.1 eV of the edge.", "Coordinates of k are in the reciprocal axes of the conventional cell.", "The remaining notes are on the crystal's structure and ground state.", "The gap in r²SCAN+rVV10 is typically 20 to 30% too narrow, by our tests."], "structure": {"cell": {"a": 6.395, "b": 12.402, "c": 7.223, "beta": 106.45}, "sites": [["Rb", "4e", 0, 0.144, 0.25], ["Au", "4e", 0, 0.4225, 0.25], ["Se", "4e", 0, 0.8006, 0.25], ["S", "8f", 0.2431, 0.4121, 0.07]], "relaxed_in": "r²SCAN+rVV10", "starting_structure": "a calculated one, made by putting other elements into a structure from the Materials Project or the Crystallography Open Database and relaxing it with the learned potential PET-OMat"}, "values": {"electron_mass_mₑ": 0.62, "electron_masses_by_direction_mₑ": {"at 3° from [101]": 0.39, "along b": 0.69, "at 10° from [10−1]": 1.2}, "electron_density_of_states_mass_mₑ": 0.62, "effective_density_of_conduction_states_at_300_K_per_cm3": 1.2e+19, "conduction_bottom_at": "zone-boundary point k = (0, 1, 0)", "distance_to_the_next_conduction_band_eV": 0.52, "hole_mass_mₑ": 1.3, "hole_masses_by_direction_mₑ": {"at 18° from [101]": 0.63, "along b": 2.6, "at 10° from [10−1]": 3.6}, "hole_density_of_states_mass_mₑ": 3.6, "effective_density_of_valence_states_at_300_K_per_cm3": 1.7e+20, "valence_top_at": "near k = (0.33, 1, 0.08)", "distance_to_the_next_valence_band_eV": 0.14}, "ground_state": {"method": "r²SCAN+rVV10", "program": "dft", "energy_above_hull_meV_per_atom": 32, "magnetic_order": "none"}, "run_times": {"this_property": ["r²SCAN+rVV10 single point with band energies, 6 runs (10 atoms, 36 k-points): from 5 s (bands at 65 k-points) to 22 s (bands at 320 k-points) on 16 vCPUs (Intel Xeon), summing to 66 s.", "r²SCAN+rVV10 single point with band energies (10 atoms, 36 k-points, bands at 1 k-point): 7 s on 4 vCPUs (Intel Xeon).", "BoltzTraP2, band interpolation and Boltzmann transport (10 atoms, 4 bands, 644 irreducible k-points): 20 s on 4 vCPUs (AMD EPYC).", "Together these used 19 vCPU-minutes."]}}